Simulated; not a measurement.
{"formula": "AuSnF", "space_group": "C2", "property": "Mössbauer parameters", "of": {"nucleus": "119Sn"}, "method": {"name": "r²SCAN", "program": "dft", "known_error": "In our tests its isomer shifts missed 27 measured ones by 0.12 mm/s on average, and its splittings were typically a quarter off, and too large for tin(II)."}, "notes": ["The parameters are for atoms at rest. Velocities are for the γ ray of 23.87 keV. The splitting has the sign of eQVzz, for the excited level's tabulated quadrupole moment Q of −132 mb (Stone, IAEA, INDC(NDS)-0833, 2021). A site's number counts its element's sites in the structure's order.", "The isomer shift is against CaSnO₃ or SnO₂, from the density at the nucleus by a straight line that is fitted to the measured shifts of 27 sites. How well it ranks similar crystals hasn't been tested.", "Spin–orbit coupling is left out, which can move the gradients at and beside Au and Sn. In our tests it moved some heavy elements' by next to nothing, and Bi's in Bi₂Se₃ by over half.", "Where the asymmetry is near 1, the signs and Vzz's axis say little."], "structure": {"cell": {"a": 8.464, "b": 4.884, "c": 6.289, "beta": 114.94}, "sites": [["Au", "4c", 0.157, 0, 0.4668], ["Sn", "2a", 0, 0.1296, 0], ["Sn", "2b", 0, 0.501, 0.5], ["F", "4c", 0.1286, 0.4532, 0.9171]], "relaxed_in": "r²SCAN", "starting_structure": "a calculated one from the Alexandria database"}, "values": {"sites": {"Sn1": {"isomer_shift_mm_per_s": 2.94, "quadrupole_splitting_mm_per_s": -1.94, "Vzz_1e21_V_per_m2": 21.1, "asymmetry": 0.84, "Vzz_axis": "along a"}, "Sn2": {"isomer_shift_mm_per_s": 2.24, "quadrupole_splitting_mm_per_s": -3.42, "Vzz_1e21_V_per_m2": 41.2, "asymmetry": 0, "Vzz_axis": "towards a neighbouring F"}}, "mean_isomer_shift_mm_per_s": 2.59}, "ground_state": {"method": "r²SCAN", "program": "dft", "energy_above_hull_meV_per_atom": 70, "magnetic_order": "none"}, "notes_on_the_results": {"notes": ["By Löwdin's projections, Sn1's valence shell holds 1.73 s and 1.57 p electrons, of which the p orbital along the axis of Vzz holds 0.35 electrons, and the two across it 0.61 each on average; Sn2's valence shell holds 1.61 s and 2.47 p electrons, of which the p orbital along the axis of Vzz holds 0.40 electrons, and the two across it 1.03 each on average. These counts move charge from anions to cations, so they compare only between sites with like neighbours, and to about 0.03 electron. In our tests such counts followed large changes of a gradient, but not always those of about 10%. In a few test crystals an s electron was worth about +3.6 mm/s of shift, and a p electron −0.4."]}, "run_times": {"this_property": ["r²SCAN single point with electric field gradients, 2 runs (6 atoms): 22 s (1,600 k-points) and 38 s (3,468 k-points) on 16 vCPUs (AMD EPYC).", "r²SCAN single point (6 atoms, 800 k-points): 57 s on 4 vCPUs (AMD EPYC).", "Together these used 20 vCPU-minutes."]}}